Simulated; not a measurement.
{"formula": "Cr2FeC2", "space_group": "Cmcm", "property": "relaxed structure and formation energy", "method": {"name": "r²SCAN", "program": "dft", "known_error": "On magnetic metals in our tests, it missed measured formation enthalpies by 0.08 eV per atom and volumes by 2% on average. Its competing phases and elements may have used any of our builds. Put on one zero, their energies agreed within 0.13 meV per atom in nine of ten, but about one magnetic run in fifty ended in another state."}, "notes": ["A learned potential took the relaxation's first steps, and DFT finished it. No distortion of lower symmetry was looked for, except any that an order of spins or orbitals brings, so the crystal may be unstable against one.", "The hull is built from a list of measured and predicted phases of these elements, in the same method. Most of those were relaxed by a learned potential and then loosely by DFT, which in a few left the potential's cell as it was.", "In our tests the cohesive energies of 22 transition metals missed by 0.4 eV per atom on average, and a compound carries its elements' errors in proportion.", "The states at the Fermi level are averaged over about 0.1 eV.", "A label such as C1 counts that element's sites, in the structure's order.", "Our list of phases has no other structure of this formula, so none was compared.", "r²SCAN puts the magnetic metals Cr, Fe and Co too low in energy beside many of their compounds, so one that has been made can seem unstable, most of all where that element is among its competing phases. In our tests, the formation energies of CoSb, Co₂P, Zr₂Co, HfCo₂, FeGe, FeSi and Cr₃Si lay about 0.1 to 0.2 eV per atom above measured ones, but those of Pt's alloys with Cr or Fe (CrPt₃, FePt, FePt₃ and Fe₃Pt) lay about as far below.", "r²SCAN can give a metal moments that are too large, or that the real one lacks, and can choose the wrong order."], "values": {"formation_energy_eV_per_atom": 0.146, "energy_above_hull_meV_per_atom": 149, "cohesive_energy_eV_per_atom": 5.23, "band_gap_eV": 0.0, "states_at_fermi_level_per_eV_per_atom": 0.58, "unenhanced_sommerfeld_coefficient_mJ_per_K2_per_mol_of_atoms": 1.36, "density_g_per_cm3": 6.78, "volume_Å3_per_atom": 9.0, "magnetic_order": "antiferromagnetic", "kind_of_order_is_decided_in_this_method": true, "net_moment_μB_per_formula_unit": 0.0, "dimensions_of_bonding": 3, "is_polar": false, "nearest_neighbours_Å": {"Fe–C": 1.95, "Cr–C": 1.96}, "neighbours": {"Cr": "5 C (2 at 1.96, 2 at 2.13 and 1 at 2.50 Å), 6 Cr (1 at 2.53, 2 at 2.62 and 3 at 2.78 Å) and 5 Fe (1 at 2.69, 2 at 2.72 and 2 at 2.87 Å)", "Fe": "4 C (2 at 1.95 and 2 at 1.99 Å), 10 Cr (2 at 2.69, 4 at 2.72 and 4 at 2.87 Å) and 2 Fe at 2.78 Å", "C1": "4 Cr at 1.96 Å and 2 Fe at 1.99 Å", "C2": "2 Fe at 1.95 Å and 6 Cr (4 at 2.13 and 2 at 2.50 Å)"}, "lowest_mixture_of_other_formulas": [{"formula": "Cr3C2", "space_group": "Pnma", "share_of_atoms": 0.667, "formation_energy_eV_per_atom": -0.004, "structure_is_from": "the Materials Project"}, {"formula": "Fe", "share_of_atoms": 0.2}, {"formula": "C", "share_of_atoms": 0.133}], "energy_above_that_mixture_meV_per_atom": 149}, "structure": {"cell": {"a": 2.778, "b": 9.083, "c": 7.133}, "sites": [["Cr", "8f", 0, 0.3582, 0.0725], ["Fe", "4c", 0, 0.0969, 0.25], ["C", "4a", 0, 0, 0], ["C", "4c", 0, 0.7483, 0.25]], "relaxed_in": "r²SCAN", "before_relaxation": {"source": "a calculated one from the Alexandria database", "space_group": "Cmcm", "cell": {"a": 2.838, "b": 9.136, "c": 6.777}, "sites": [["Cr", "8f", 0, 0.359, 0.0715], ["Fe", "4c", 0, 0.1049, 0.25], ["C", "4a", 0, 0, 0], ["C", "4c", 0, 0.7419, 0.25]]}}, "notes_on_the_results": {"notes": ["Through its 5 C, Cr shares edges with 6 Cr and 3 Fe, and corners with 9 Cr (Cr–C–Cr 124 to 180°) and 4 Fe. Through its 4 C, Fe shares edges with 6 Cr, and corners with 8 Cr and 4 Fe (Fe–C–Fe 91 to 180°).", "The formation energy is relative to antiferromagnetic bcc Cr, ferromagnetic bcc Fe and graphite."]}, "run_times": {"relaxation_and_ground_state": ["The learned potential PET-OMat, first guess at the structure, which DFT may not use (10 atoms): 7 s on 4 vCPUs (Intel Xeon).", "r²SCAN single point, 17 runs (10 atoms): from 11 s (120 k-points, spin-polarised) to 32 s (576 k-points, spin-polarised, light settings) on 4 vCPUs (AMD EPYC), summing to 6.8 min.", "r²SCAN single point, 25 runs (spin-polarised): from 8 s (20 atoms, 216 k-points, light settings) to 27 s (20 atoms, 288 k-points, light settings) on 16 vCPUs, summing to 7.1 min.", "r²SCAN relaxation, 9 runs (spin-polarised): from 16 s to 38 s (both of those: 10 atoms, 432 k-points, 8 steps) on 16 vCPUs (AMD EPYC), summing to 3.9 min.", "r²SCAN single point, 2 runs (10 atoms, 576 k-points, spin-polarised, light settings): 1.9 to 3.2 min each on 16 vCPUs (AMD EPYC).", "r²SCAN single point (10 atoms, 120 k-points, spin-polarised): 2.1 min on 4 vCPUs (AMD EPYC).", "r²SCAN single point with band energies (20 atoms, 480 k-points, bands at 246 k-points, spin-polarised): 42 s on 16 vCPUs (AMD EPYC).", "Together these used 5.1 vCPU-hours."]}}